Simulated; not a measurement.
{"formula": "TiV2Au", "space_group": "Ama2", "property": "altermagnetism and spin splitting", "method": {"name": "r²SCAN", "program": "The DFT code and BoltzTraP2 26.3.1", "known_error": "Its classing of a given order agreed with a second analysis for all 137 antiferromagnets in our tests, and r²SCAN overstated the largest splitting by 40% in the one metal that we set against photoemission (Yang et al., arXiv:2405.12575)."}, "notes": ["In the calculated order, spins are opposed in all of the V1–V1 pairs at 2.47 Å and in half of the V1–V2 pairs at 2.94 Å. An element's sites are numbered as they come in the structure. The real crystal's pattern can be another.", "The remaining notes are on the crystal's structure and ground state.", "r²SCAN can give a metal moments that are too large, or that the real one lacks, and can choose the wrong order."], "caution": "The crystal's structure or ground state is in some doubt; see the notes after the results.", "values": {"is_altermagnet": true, "largest_spin_moment_within_a_sphere_μB": 1.42, "wave_type": "d", "mean_splitting_in_the_top_1_eV_of_filled_states_eV": 0.09, "mean_splitting_in_the_bottom_1_eV_of_empty_states_eV": 0.13, "largest_splitting_in_those_filled_states_eV": 0.646, "largest_spin_polarisation_of_a_current_percent": 30, "is_clearly_below_other_sorts_of_order": false, "best_other_order_less_best_altermagnet_meV_per_magnetic_atom": 3.3}, "structure": {"cell": {"a": 4.937, "b": 7.052, "c": 6.985}, "sites": [["Ti", "4b", 0.25, 0.1297, 0], ["V", "4a", 0, 0, 0.3873], ["V", "4b", 0.25, 0.3827, 0.2502], ["Au", "4b", 0.25, 0.256, 0.6278]], "relaxed_in": "r²SCAN", "starting_structure": "a calculated one from the Open Quantum Materials Database"}, "ground_state": {"method": "r²SCAN", "program": "dft", "energy_above_hull_meV_per_atom": 14, "magnetic_order": "antiferromagnetic", "kind_of_order_is_decided_in_this_method": false}, "notes_on_the_results": {"notes": ["It is an altermagnet, of d-wave type. No translation or inversion takes one spin's atoms to the other's, but a glide reflection does. So the two spins' bands are split, with a sign that changes across two surfaces through Γ. Of the orders that were searched, the best that isn't an altermagnet lies within 4 meV per V of it, which is too close to rank. That compares the best order of each sort on the structure and k-points of the search's rougher runs, and so leaves out what each gains by relaxing. An order that alternates from cell to cell is no altermagnet. For each of the 5 distinct ways to double the cell, the one that is most like this order was also run, with no atom moved from this order's own relaxed structure. The lowest of those, which alternates across the (010) planes, lies within 4 meV per V of it, which is too close to rank. Of the others, 1 couldn't be compared. The energy that is given for the best other order counts the lowest of the doubled cells too.", "The splittings leave out spin–orbit coupling, and are between each band and the same band of the other spin at its k-point. A mean splitting is over a mesh of 1,009 k-points that is skewed to keep off the planes where symmetry allows no splitting. The largest splitting found in the top 1 eV of the filled states is 0.65 eV, between −0.03 and +0.62 eV from the Fermi level, at the zone-boundary point k = (0, 0.5, 0.5). Bands are paired in order of energy, which understates a splitting where they cross. By BoltzTraP2, at 300 K and with one relaxation time for both spins, a current is polarised by up to 30%, one way roughly along [2 3 −2] and the other way roughly along [2 −3 −2]. Here k is in the reciprocal axes of the conventional cell.", "The remaining notes are on the crystal's structure and ground state.", "The magnetic order is undecided, since the lowest states are too close to rank with confidence."]}, "run_times": {"this_property": ["r²SCAN single point with band energies (8 atoms, 700 k-points, bands at 504 k-points, spin-polarised): 79 s on 16 vCPUs (AMD EPYC).", "BoltzTraP2, band interpolation and Boltzmann transport for one spin (8 atoms, 7 bands, 848 irreducible k-points): 5 s on 16 vCPUs (Intel Xeon).", "r²SCAN single point, 6 runs (spin-polarised): from 31 s (8 atoms, 384 k-points) to 92 s (16 atoms, 192 k-points) on 16 vCPUs, summing to 6.7 min.", "Together these used 2.2 vCPU-hours."]}}